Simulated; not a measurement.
{"material": "amorphous Hf₀.₅Mg₀.₅O₁.₂₉N₀.₁₄ on 3C-SiC", "family": "amorphous insulators on silicon, germanium and other cubic channels", "design": {"channel": "3C-SiC", "host": "Mg", "guest": "Hf", "share": 0.5, "nitrogen": 0.1}, "what": "one cell of amorphous Hf₀.₅Mg₀.₅O₁.₂₉N₀.₁₄", "formula": "Hf23Mg23N6O60", "method": "Quenched from the melt with the learned potential PET-MAD, which also gave the vibrations, and relaxed with its cell in r²SCAN (our DFT code). The gap with vibrations is from one snapshot, so its difference from the gap at rest is noisy. A gap is at Γ. It passes over one filled level for every 20 anions, and up to as many empty ones that are spread over fewer than ten atoms. The optical permittivity is from r²SCAN in VASP.", "check_against_measurements": {"summary": "This method failed its check, against internal photoemission from one group on 12 channels and photoemission from seven groups on silicon. Between channels, a change in the insulator's conduction edge over the channel's valence edge was 0.68 eV off (root mean square), where 0.5 was allowed and predicting no change gives 0.70. A change of insulator was 0.69 eV off for electrons, against 0.64, and 0.87 for holes, against 0.92. Without silica, both were about twice as far off as predicting no change. Against internal photoemission, the conduction edges of insulators other than silica lay 0.5 eV too low on silicon, on average, and 0.5 eV too high on germanium. Barriers for holes were 0.7 eV too high on average, and Al₂O₃'s and HfO₂'s on silicon 0.9 to 2.3 eV too high. Nine of the alloy channels weren't compared, SiGe among them. The channel's gap, which the barrier for electrons subtracts, is unchecked, as are the density, the permittivity and the bonds.", "properties": {}}, "caveats": ["By our own rule, a cell is partly crystallised if its cations' strongest Bragg peak is over half a perfect crystal's. Glassy ones have 0.15 to 0.4 of it, and some lie between.", "The hybrid's gaps of these glasses can miss those of real films by about 2 eV either way. Silica's is 9.9 eV against a measured 8.9 (Afanas'ev and Stesmans, 2000)."], "quench_ps": 13.8, "partly_crystallised": false, "density_g_cm3": 6.862, "optical_permittivity_zz": 3.771, "gap_ev": {"r2scan": 3.692, "hse06": 4.627, "dielectric_dependent_pbe0": 5.494, "dielectric_dependent_pbe0_with_vibrations": 5.28}, "cations": {"Hf": {"anions_around": 6.043, "median_bond_angstrom": 2.102}, "Mg": {"anions_around": 5.0, "median_bond_angstrom": 2.064}}, "largest_force_left_ev_angstrom": 0.048, "structure_from_learned_potential": {"lattice_angstrom": [[11.153, 0.0, 0.0], [0.0, 11.153, 0.0], [0.0, 0.0, 11.153]], "sites_fractional": [["Mg", 0.1353, 0.916, 0.4225], ["Hf", 0.687, 0.6714, 0.9796], ["O", 0.0279, 0.771, 0.4026], ["Mg", 0.5005, 0.1011, 0.109], ["N", 0.9732, 0.5389, 0.1735], ["O", 0.6044, 0.9811, 0.2408], ["Mg", 0.3117, 0.8607, 0.6433], ["Mg", 0.7066, 0.0477, 0.3734], ["Mg", 0.7424, 0.8871, 0.1548], ["O", 0.6687, 0.8716, 0.9731], ["Hf", 0.2247, 0.4141, 0.4173], ["O", 0.2034, 0.3335, 0.736], ["O", 0.1853, 0.9139, 0.9545], ["O", 0.1823, 0.3952, 0.0273], ["O", 0.6327, 0.1802, 0.006], ["O", 0.7948, 0.7124, 0.1337], ["O", 0.8613, 0.1764, 0.4203], ["O", 0.9463, 0.2406, 0.6623], ["O", 0.4356, 0.3187, 0.9288], ["Mg", 0.3399, 0.6707, 0.4204], ["O", 0.3516, 0.3135, 0.5133], ["O", 0.0482, 0.5379, 0.6628], ["O", 0.304, 0.5624, 0.8238], ["Mg", 0.1464, 0.4846, 0.8574], ["O", 0.532, 0.6947, 0.8731], ["Mg", 0.0876, 0.6563, 0.2663], ["N", 0.4304, 0.1193, 0.7161], ["O", 0.0558, 0.7807, 0.1388], ["O", 0.9928, 0.9714, 0.5495], ["Mg", 0.9792, 0.6993, 0.7842], ["O", 0.9849, 0.2259, 0.1371], ["Hf", 0.4126, 0.6404, 0.1763], ["Mg", 0.7811, 0.9521, 0.8658], ["Hf", 0.8029, 0.1881, 0.0456], ["O", 0.6198, 0.5933, 0.5457], ["Mg", 0.5718, 0.5228, 0.3866], ["Hf", 0.3342, 0.3329, 0.0967], ["Hf", 0.9408, 0.0877, 0.2551], ["O", 0.9871, 0.3976, 0.8876], ["Hf", 0.9661, 0.4062, 0.5794], ["Hf", 0.8747, 0.8499, 0.4752], ["Mg", 0.8035, 0.1729, 0.735], ["O", 0.3613, 0.8637, 0.8169], ["O", 0.9531, 0.899, 0.8458], ["O", 0.8684, 0.0113, 0.0882], ["O", 0.3294, 0.7339, 0.0286], ["Hf", 0.4473, 0.9212, 0.3047], ["O", 0.5541, 0.7221, 0.1091], ["O", 0.6842, 0.0401, 0.7469], ["Mg", 0.3149, 0.4601, 0.6778], ["Hf", 0.2298, 0.1213, 0.2452], ["O", 0.4077, 0.5238, 0.3279], ["O", 0.4642, 0.0373, 0.9371], ["O", 0.7055, 0.919, 0.5158], ["Hf", 0.2129, 0.8496, 0.1301], ["Hf", 0.4713, 0.515, 0.888], ["O", 0.4106, 0.9208, 0.1311], ["Hf", 0.2954, 0.0337, 0.8487], ["Hf", 0.4632, 0.2573, 0.377], ["N", 0.2665, 0.3052, 0.2732], ["Hf", 0.4782, 0.845, 0.9669], ["O", 0.8808, 0.1272, 0.8893], ["O", 0.766, 0.1847, 0.227], ["O", 0.3904, 0.0969, 0.3323], ["N", 0.6456, 0.4987, 0.9485], ["O", 0.8432, 0.6505, 0.892], ["Mg", 0.8166, 0.4662, 0.869], ["O", 0.5719, 0.1215, 0.4637], ["Mg", 0.0075, 0.1489, 0.5164], ["O", 0.7737, 0.7067, 0.4014], ["Mg", 0.6255, 0.3901, 0.0946], ["Hf", 0.1112, 0.6712, 0.5484], ["N", 0.8594, 0.4608, 0.4358], ["Mg", 0.9639, 0.6746, 0.0359], ["O", 0.4236, 0.4956, 0.0738], ["O", 0.1319, 0.124, 0.8856], ["O", 0.4868, 0.7488, 0.3513], ["Hf", 0.0051, 0.3932, 0.0711], ["O", 0.3152, 0.1515, 0.0863], ["Hf", 0.5596, 0.026, 0.6135], ["Hf", 0.8255, 0.5893, 0.2672], ["O", 0.2748, 0.5588, 0.5424], ["Hf", 0.0256, 0.0114, 0.9732], ["N", 0.6108, 0.3528, 0.4553], ["Hf", 0.7649, 0.3245, 0.3626], ["O", 0.0879, 0.0912, 0.3662], ["O", 0.2593, 0.7021, 0.2493], ["O", 0.6904, 0.4723, 0.2476], ["O", 0.8164, 0.3631, 0.0394], ["Mg", 0.7997, 0.6052, 0.5521], ["O", 0.9132, 0.7298, 0.6113], ["O", 0.0842, 0.641, 0.9144], ["Mg", 0.285, 0.206, 0.6415], ["O", 0.8029, 0.4702, 0.6799], ["O", 0.4718, 0.8808, 0.562], ["O", 0.242, 0.7948, 0.4979], ["O", 0.4858, 0.4459, 0.719], ["Mg", 0.2323, 0.7253, 0.8679], ["O", 0.2149, 0.0225, 0.6802], ["O", 0.6646, 0.2777, 0.7423], ["Hf", 0.5363, 0.1961, 0.8458], ["O", 0.1031, 0.5471, 0.4034], ["O", 0.8463, 0.9455, 0.3141], ["Hf", 0.6333, 0.4204, 0.6277], ["O", 0.2543, 0.9335, 0.2925], ["O", 0.098, 0.3118, 0.494], ["O", 0.1417, 0.7706, 0.707], ["Mg", 0.0625, 0.9291, 0.7039], ["O", 0.5081, 0.2825, 0.1973], ["Mg", 0.0591, 0.2578, 0.8038], ["Mg", 0.6006, 0.7686, 0.4938], ["O", 0.0993, 0.0214, 0.1462]]}, "structure_after_r2scan": {"lattice_angstrom": [[11.225, 0.118, 0.027], [0.118, 11.173, -0.045], [0.027, -0.045, 11.015]], "sites_fractional": [["Mg", 0.1366, 0.916, 0.4264], ["Hf", 0.6881, 0.6711, 0.9755], ["O", 0.0299, 0.7745, 0.4062], ["Mg", 0.5009, 0.0973, 0.1127], ["N", 0.9706, 0.5404, 0.173], ["O", 0.6027, 0.9726, 0.2458], ["Mg", 0.3177, 0.8687, 0.6359], ["Mg", 0.7063, 0.0504, 0.3684], ["Mg", 0.7456, 0.8874, 0.1561], ["O", 0.6676, 0.8711, 0.9726], ["Hf", 0.2227, 0.4136, 0.4167], ["O", 0.2057, 0.3319, 0.7404], ["O", 0.1872, 0.911, 0.9526], ["O", 0.1806, 0.3951, 0.0317], ["O", 0.6331, 0.1746, 0.0062], ["O", 0.7925, 0.7128, 0.1334], ["O", 0.8665, 0.1842, 0.4221], ["O", 0.9466, 0.2436, 0.6655], ["O", 0.4372, 0.3155, 0.9265], ["Mg", 0.3388, 0.6657, 0.4202], ["O", 0.3515, 0.317, 0.5162], ["O", 0.0449, 0.5378, 0.6614], ["O", 0.3024, 0.5618, 0.8238], ["Mg", 0.1479, 0.4847, 0.8628], ["O", 0.5343, 0.6958, 0.8659], ["Mg", 0.0851, 0.6589, 0.2654], ["N", 0.4305, 0.1162, 0.7147], ["O", 0.056, 0.7849, 0.1375], ["O", 0.9886, 0.9746, 0.5564], ["Mg", 0.9787, 0.7, 0.7852], ["O", 0.9803, 0.2268, 0.1445], ["Hf", 0.4131, 0.6396, 0.1753], ["Mg", 0.7801, 0.9532, 0.8661], ["Hf", 0.8009, 0.1868, 0.0489], ["O", 0.6203, 0.5983, 0.5462], ["Mg", 0.568, 0.5267, 0.3865], ["Hf", 0.3351, 0.331, 0.0939], ["Hf", 0.944, 0.0875, 0.26], ["O", 0.9879, 0.3982, 0.8902], ["Hf", 0.9644, 0.4071, 0.5773], ["Hf", 0.8758, 0.8529, 0.4809], ["Mg", 0.8042, 0.1735, 0.7348], ["O", 0.3631, 0.8643, 0.8114], ["O", 0.9523, 0.8955, 0.8485], ["O", 0.871, 0.0103, 0.0914], ["O", 0.3311, 0.7312, 0.026], ["Hf", 0.4465, 0.9187, 0.3162], ["O", 0.5532, 0.7153, 0.104], ["O", 0.6823, 0.0428, 0.747], ["Mg", 0.3155, 0.4555, 0.6773], ["Hf", 0.2327, 0.1211, 0.247], ["O", 0.4042, 0.5161, 0.3289], ["O", 0.4638, 0.0338, 0.9382], ["O", 0.7043, 0.9197, 0.5186], ["Hf", 0.2149, 0.8484, 0.1317], ["Hf", 0.4711, 0.5221, 0.8859], ["O", 0.4101, 0.914, 0.1351], ["Hf", 0.2968, 0.0339, 0.8483], ["Hf", 0.4631, 0.2623, 0.3762], ["N", 0.2677, 0.3024, 0.2733], ["Hf", 0.4785, 0.8445, 0.9667], ["O", 0.8775, 0.1239, 0.8908], ["O", 0.7596, 0.1789, 0.2315], ["O", 0.3948, 0.0987, 0.332], ["N", 0.6459, 0.499, 0.9426], ["O", 0.8451, 0.648, 0.8914], ["Mg", 0.8187, 0.465, 0.8687], ["O", 0.5765, 0.1295, 0.4633], ["Mg", 0.0099, 0.1506, 0.5203], ["O", 0.7756, 0.7111, 0.4017], ["Mg", 0.6194, 0.3936, 0.0916], ["Hf", 0.1128, 0.6707, 0.5504], ["N", 0.857, 0.4619, 0.4323], ["Mg", 0.9632, 0.6764, 0.0366], ["O", 0.4267, 0.4921, 0.0738], ["O", 0.1273, 0.1188, 0.8832], ["O", 0.4878, 0.7369, 0.3459], ["Hf", 0.0035, 0.3913, 0.0741], ["O", 0.3143, 0.1501, 0.0841], ["Hf", 0.5622, 0.0292, 0.607], ["Hf", 0.8223, 0.5889, 0.2677], ["O", 0.2713, 0.5581, 0.5439], ["Hf", 0.0254, 0.007, 0.9752], ["N", 0.6097, 0.357, 0.4552], ["Hf", 0.7624, 0.3266, 0.36], ["O", 0.0912, 0.089, 0.3708], ["O", 0.2572, 0.6994, 0.2488], ["O", 0.6877, 0.475, 0.2454], ["O", 0.8142, 0.3608, 0.0406], ["Mg", 0.7986, 0.6072, 0.5543], ["O", 0.9077, 0.7311, 0.6144], ["O", 0.0849, 0.6423, 0.9157], ["Mg", 0.2856, 0.2056, 0.6396], ["O", 0.8037, 0.4694, 0.6799], ["O", 0.4674, 0.8966, 0.5292], ["O", 0.244, 0.7921, 0.4996], ["O", 0.4856, 0.4496, 0.7168], ["Mg", 0.2298, 0.726, 0.8665], ["O", 0.2164, 0.0229, 0.6761], ["O", 0.6629, 0.2778, 0.7402], ["Hf", 0.5392, 0.1915, 0.8444], ["O", 0.1012, 0.5471, 0.4016], ["O", 0.8484, 0.9479, 0.3179], ["Hf", 0.6342, 0.4239, 0.6288], ["O", 0.258, 0.9328, 0.2976], ["O", 0.1002, 0.3112, 0.4958], ["O", 0.1372, 0.7707, 0.708], ["Mg", 0.0647, 0.9313, 0.7085], ["O", 0.5077, 0.281, 0.1952], ["Mg", 0.0616, 0.259, 0.8043], ["Mg", 0.6076, 0.7686, 0.4826], ["O", 0.1026, 0.0223, 0.1478]]}, "run_times": ["r²SCAN and HSE06 on the channel's crystal in our DFT code (8 atoms): 9 s on 16 vCPUs (AMD EPYC).", "melt, quench and vibrations of the glass with PET-MAD, 6 runs (112 atoms): 1,973 to 2,738 s each on 4 vCPUs (AMD EPYC).", "r²SCAN relaxation of the glass in our DFT code, 6 runs (112 atoms): 167 to 360 s each on 16 vCPUs (AMD EPYC, Intel Xeon).", "levels of the glass in our DFT code, once with HSE06 and twice with dielectric-dependent PBE0, 6 runs (112 atoms): 385 to 897 s each on 16 vCPUs (AMD EPYC, Intel Xeon).", "melt and quench of the insulator on the channel with PET-MAD, 10 runs (241 atoms): 989 to 1,797 s each on 16 vCPUs (AMD EPYC, Intel Xeon).", "r²SCAN relaxation of the stack in our DFT code, 10 runs (241 atoms): 132 to 267 s each on 16 vCPUs (AMD EPYC, Intel Xeon)."]}